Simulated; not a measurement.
{"formula": "YMg4Zn2", "space_group": "Cmmm", "property": "plasma frequency and Fermi velocity", "method": {"name": "r²SCAN", "program": "The DFT code and BoltzTraP2 26.3.1", "known_error": "In our tests on 28 metals, its plasma frequencies missed the measured ones by 13% in the median and were mostly too high, most of all in the magnets Fe and FeSn, at 1.7 and 2.6 times the measured."}, "notes": ["BoltzTraP2 interpolated the bands from 4368 irreducible k-points. The sums over the Fermi surface are at 300 K, without spin–orbit coupling. The plasma frequency is Drude's, unscreened. All electrons are taken to have one mean free path λ, which isn't calculated. Correlations that make electrons heavier are left out."], "caution": "The crystal's structure or ground state is in some doubt; see the notes after the results.", "structure": {"cell": {"a": 4.647, "b": 17.327, "c": 3.682}, "sites": [["Y", "2a", 0, 0, 0], ["Mg", "4i", 0, 0.3132, 0], ["Mg", "4j", 0, 0.1646, 0.5], ["Zn", "4j", 0, 0.4303, 0.5]], "relaxed_in": "r²SCAN", "starting_structure": "a calculated one from the Alexandria database"}, "values": {"plasma_frequency_eV": 5.29, "rms_fermi_velocity_1e5_m_per_s": 7.39, "resistivity_times_mean_free_path_1e-16_ohm_m2": 14.0, "lowest_plasma_frequency_eV": 4.68, "highest_plasma_frequency_eV": 5.97, "resistivity_times_mean_free_path_along_best_axis_1e-16_ohm_m2": 11.8, "resistivity_times_mean_free_path_along_worst_axis_1e-16_ohm_m2": 16.2}, "ground_state": {"method": "r²SCAN", "program": "dft", "energy_above_hull_meV_per_atom": 30, "magnetic_order": "none"}, "notes_on_the_results": {"notes": ["The plasma frequency is 5.97 eV along c, 5.14 along a and 4.68 along b, with a root mean square of 5.29. On their own k-mesh, these sums have 0.42 states per eV and atom at the Fermi level.", "The resistivity times λ is 11.8 × 10⁻¹⁶ Ω m² along c, 14.5 along a and 16.2 along b, with a harmonic mean of 14.0.", "The remaining notes are on the crystal's structure and ground state.", "The crystal's relaxation moved far from the starting structure."]}, "run_times": {"this_property": ["r²SCAN single point with band energies (7 atoms, 324 k-points, bands at 102 k-points): 16 s on 4 vCPUs (AMD EPYC).", "r²SCAN single point with band energies, 10 runs (7 atoms, 324 k-points): from 7 s (bands at 240 k-points) to 17 s (bands at 1,456 k-points) on 16 vCPUs (AMD EPYC), summing to 1.9 min.", "BoltzTraP2, band interpolation and Boltzmann transport, 4 runs (7 atoms, 6 bands): from 12 s (240 irreducible k-points) to 20 s (1,625 irreducible k-points) on 4 vCPUs (Intel Xeon), summing to 58 s.", "BoltzTraP2, band interpolation and Boltzmann transport (7 atoms, 6 bands, 4,368 irreducible k-points): 66 s on 32 vCPUs (AMD EPYC).", "Together these used 71 vCPU-minutes."]}}